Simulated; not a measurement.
{"material": "amorphous SiO₂/largely crystalline HfO₂ with an oxide layer of 75% Ta and 25% Mo", "family": "dipole layers between amorphous silica and largely crystalline hafnia", "design": {"dopant": "Mo", "codopant": "Ta", "share": 75}, "added_cations_1e14_per_cm2": {"Mo": 1.81, "Ta": 5.44}, "method": "Learned potentials made this structure. NEP89 quenched the two films, and PET-MAD relaxed them, and then, with every mass set to 25 u, melted the middle of the stack at 5000 K, held it at 3200 K for 4.5 ps, cooled it to 1400 K in 9 ps and then to 100 K, and relaxed it. r²SCAN at 500 eV (PAW, Γ point, dipole correction) then relaxed it for up to 12 steps, towards 0.12 eV/Å. Atoms tagged 0 stayed where the potentials put them, and those tagged 2 moved as one body. The undoped stacks' and crystalline oxides' values were calculated beforehand in the DFT code, with the same PAW files. A threshold shift is the vacuum step of a blank, which is the same stack with a layer of HfO₂, less this stack's.", "check_against_measurements": "This method missed its check: for six elements, differences between mean shifts were 0.32 V off, where 0.25 was allowed and predicting no change gives 0.44. That supports a large change's direction, and not its size. The other quantities are unchecked. No measured shift was compared for Mo.", "limits": "There is no silicon channel, gate metal or fixed charge, and the layer was put at the interface by hand. The potentials have no explicit long-range electrostatics. PET-MAD's energies favour large dipoles more than r²SCAN's do, so it probably exaggerates differences between layers. The slab's free faces can set its gap. The melt's height is fixed by an assumed volume for each oxide, which the added thickness mostly repeats.", "note": "This is one small glass. Its step scatters from glass to glass by 0.6 to 1.2 V, depending on the layer, so only the mean of many is a prediction. A state's shares are as the DFT code divides it among the atoms, and another division would give other shares.", "zero_of_the_shifts": "The blank only adds HfO₂ to HfO₂, which should shift nothing, yet its vacuum step lies 0.26 ± 0.05 V from that of the stack with no layer, for an unknown cause. So the zero of these shifts is unsure by about that much, and those from the blank were mostly more negative than the measured ones.", "threshold_shift_of_all_cells_V": {"mean": -0.332, "standard_error": 0.071, "cells": 123, "mean_from_the_stack_with_no_layer": -0.061}, "left_out_of_the_mean_because": "the gap was under 0.2 eV", "r2SCAN": {"vacuum_step_hafnia_less_silica_eV": -0.839, "slab_gap_eV": 0.079, "highest_filled_state_shares": {"O": 0.39, "Si": 0.01, "Hf": 0.03, "Ta": 0.15, "Mo": 0.42}, "lowest_empty_state_shares": {"O": 0.38, "Si": 0.01, "Hf": 0.02, "Ta": 0.13, "Mo": 0.45}, "threshold_shift_V": -0.215, "largest_force_left_eV_per_angstrom": 0.087, "dopants": {"Mo": {"effective_coordination_number": 3.21, "oxygen_bond_angstrom": 1.786, "share_of_its_oxygens_on_Si": 0.25, "share_of_its_oxygens_on_Hf": 0.25}, "Ta": {"effective_coordination_number": 5.26, "oxygen_bond_angstrom": 1.959, "share_of_its_oxygens_on_Si": 0.31, "share_of_its_oxygens_on_Hf": 0.66}}, "Si_O_Si_bridges": 41, "oxygens_on_one_Si": 14, "O_O_bonds": 1}, "structure_from_the_learned_potentials": {"cell_angstrom": [10.5, 10.5, 30.0], "elements": "O Si O O O Si Si Si Si O O Si O O Si O O Si O O O Si O O O O O Si Si Si O O O O O Si O Si O Si O O O Si Si O O O Si Si O O Si O Si O O O O O O Si O O Si O O O O O O Si Hf O O Hf O Hf O Hf O O Hf O Hf O O O O O Hf Hf Hf O O Hf O O O Hf O Hf O Hf O O O O Hf Hf Hf Hf O Hf O O O Hf O O O O O Hf O Hf O O O O Hf O O O O Hf O O O O O Hf O O O O O O O O O O O O O O O Ta O Ta O Mo O Ta O O Ta Ta O Ta Mo O O", "tags": "00010110100001111010110111100011010001011100000110011110100001100101011122221121112222111111222122112222111122111222211221212211111221112122221111111111111111111111111111111", "positions_angstrom": [[9.705, 2.914, 5.27], [5.353, 4.503, 6.68], [2.316, 9.972, 5.794], [8.787, 9.395, 12.083], [0.91, 6.389, 7.61], [5.312, 8.074, 13.502], [7.64, 7.484, 9.508], [0.956, 6.766, 6.011], [9.798, 8.731, 11.004], [6.154, 0.969, 7.876], [7.594, 1.298, 5.708], [10.492, 2.656, 8.42], [0.578, 3.699, 7.324], [9.146, 7.603, 10.069], [2.259, 0.198, 12.022], [1.729, 6.904, 10.258], [2.23, 10.458, 10.42], [9.18, 1.547, 6.046], [4.954, 10.286, 10.224], [6.654, 5.392, 6.301], [4.898, 3.599, 18.744], [10.356, 1.884, 13.357], [1.204, 1.643, 8.798], [1.063, 1.112, 12.61], [4.528, 6.88, 14.253], [4.377, 4.59, 16.22], [9.41, 0.701, 14.068], [7.882, 5.614, 7.306], [3.874, 9.891, 6.331], [2.011, 6.292, 8.796], [6.702, 6.34, 10.146], [5.875, 3.805, 10.53], [5.508, 2.968, 6.163], [1.068, 8.703, 15.169], [10.183, 0.298, 5.696], [0.75, 9.684, 6.26], [4.953, 0.424, 5.628], [7.102, 4.764, 10.058], [9.308, 1.839, 7.645], [1.094, 6.535, 11.719], [10.313, 10.018, 10.186], [6.96, 8.873, 10.0], [0.666, 5.363, 5.188], [6.073, 1.426, 6.31], [3.725, 6.947, 6.493], [9.153, 5.271, 6.462], [5.13, 4.514, 8.301], [2.291, 4.632, 9.064], [9.738, 3.99, 11.222], [10.303, 4.247, 6.003], [4.221, 5.457, 6.036], [10.062, 3.392, 9.77], [1.052, 0.074, 9.255], [6.372, 10.376, 12.365], [4.58, 3.622, 9.538], [3.804, 10.355, 7.895], [8.274, 4.626, 11.151], [2.442, 7.147, 5.557], [4.506, 8.368, 6.256], [0.769, 9.697, 7.893], [0.193, 8.203, 5.794], [5.892, 9.374, 11.11], [2.214, 9.291, 12.819], [7.91, 7.113, 7.957], [4.909, 0.551, 8.845], [0.19, 7.842, 12.002], [7.689, 4.542, 8.528], [4.319, 2.057, 9.267], [3.37, 6.848, 8.089], [2.094, 6.622, 13.035], [6.897, 8.158, 13.724], [0.435, 2.952, 16.154], [0.945, 6.558, 24.374], [0.937, 2.556, 22.806], [0.945, 5.081, 22.99], [4.443, 1.304, 24.386], [2.778, 8.947, 21.143], [2.768, 10.318, 19.144], [2.694, 5.408, 24.806], [10.166, 10.174, 15.949], [4.695, 6.361, 18.561], [4.231, 0.615, 20.479], [6.192, 3.967, 23.28], [6.195, 0.156, 24.812], [0.941, 1.301, 24.386], [7.941, 10.335, 22.992], [8.074, 6.418, 19.205], [0.577, 4.143, 18.934], [4.421, 8.981, 19.185], [6.531, 1.448, 20.254], [4.85, 6.434, 16.534], [3.69, 2.944, 17.059], [7.943, 6.557, 24.376], [4.44, 7.805, 22.798], [0.943, 10.336, 22.984], [6.264, 5.133, 19.233], [2.692, 2.598, 24.76], [7.938, 2.557, 22.8], [8.079, 3.962, 18.896], [1.012, 8.001, 20.689], [6.195, 7.847, 24.754], [7.942, 1.306, 24.384], [4.444, 10.332, 22.997], [2.693, 3.966, 23.284], [8.549, 0.16, 17.292], [5.771, 0.256, 17.804], [2.323, 9.69, 17.284], [5.988, 6.526, 20.746], [6.193, 9.219, 23.282], [9.692, 9.222, 23.27], [9.455, 10.126, 19.165], [1.121, 4.666, 20.749], [2.89, 7.194, 16.084], [4.444, 6.552, 24.381], [2.687, 7.85, 24.751], [9.685, 2.602, 24.762], [7.939, 7.807, 22.791], [7.688, 7.735, 20.681], [6.465, 0.175, 14.939], [9.694, 5.412, 24.804], [4.442, 5.081, 22.991], [6.142, 8.167, 16.603], [9.693, 7.852, 24.741], [4.106, 7.394, 20.52], [4.44, 2.553, 22.801], [2.692, 9.218, 23.276], [10.451, 6.316, 20.094], [0.29, 1.408, 16.609], [6.752, 5.388, 17.045], [9.253, 1.337, 19.975], [4.458, 2.624, 20.489], [9.694, 0.158, 24.802], [6.193, 5.406, 24.804], [9.521, 8.784, 20.937], [6.194, 3.859, 20.995], [8.124, 2.772, 20.622], [2.688, 0.155, 24.805], [2.81, 3.641, 21.075], [7.942, 5.084, 22.989], [0.945, 7.806, 22.788], [6.19, 2.598, 24.755], [9.691, 3.969, 23.285], [6.156, 9.056, 21.197], [2.44, 6.302, 20.972], [2.101, 7.655, 18.926], [1.863, 3.51, 16.586], [0.9, 9.948, 19.757], [3.283, 4.464, 10.179], [9.619, 3.897, 16.702], [4.009, 1.596, 15.443], [9.603, 2.75, 12.254], [9.709, 3.954, 21.212], [7.726, 4.305, 14.601], [0.316, 2.9, 14.525], [3.069, 1.757, 18.64], [0.064, 6.442, 17.317], [4.353, 9.274, 14.178], [7.856, 9.835, 13.594], [6.817, 2.537, 16.448], [5.833, 10.276, 19.717], [7.553, 9.226, 19.191], [4.84, 1.021, 13.966], [5.736, 2.337, 13.493], [1.49, 7.962, 17.215], [10.316, 8.974, 17.564], [0.333, 5.107, 11.694], [6.903, 9.837, 16.634], [9.691, 5.344, 18.535], [8.505, 9.171, 15.295], [2.627, 8.036, 14.173], [7.69, 3.98, 16.249], [3.617, 0.948, 12.571], [5.097, 8.178, 11.877]]}, "structure_after_r2SCAN": {"cell_angstrom": [10.5, 10.5, 30.0], "elements": "O Si O O O Si Si Si Si O O Si O O Si O O Si O O O Si O O O O O Si Si Si O O O O O Si O Si O Si O O O Si Si O O O Si Si O O Si O Si O O O O O O Si O O Si O O O O O O Si Hf O O Hf O Hf O Hf O O Hf O Hf O O O O O Hf Hf Hf O O Hf O O O Hf O Hf O Hf O O O O Hf Hf Hf Hf O Hf O O O Hf O O O O O Hf O Hf O O O O Hf O O O O Hf O O O O O Hf O O O O O O O O O O O O O O O Ta O Ta O Mo O Ta O O Ta Ta O Ta Mo O O", "tags": "00010110100001111010110111100011010001011100000110011110100001100101011122221121112222111111222122112222111122111222211221212211111221112122221111111111111111111111111111111", "positions_angstrom": [[9.705, 2.914, 5.27], [5.353, 4.503, 6.68], [2.316, 9.972, 5.794], [8.885, 9.415, 11.99], [0.91, 6.389, 7.61], [5.556, 7.928, 13.388], [7.754, 7.484, 9.519], [0.956, 6.766, 6.011], [9.922, 8.683, 11.014], [6.154, 0.969, 7.876], [7.594, 1.298, 5.708], [10.492, 2.656, 8.42], [0.578, 3.699, 7.324], [9.275, 7.571, 10.041], [2.495, 0.129, 11.952], [1.74, 6.902, 10.245], [2.398, 10.455, 10.32], [9.18, 1.547, 6.046], [5.058, 10.251, 10.185], [6.654, 5.392, 6.301], [5.299, 3.398, 18.589], [10.578, 1.778, 13.272], [1.204, 1.643, 8.798], [1.209, 0.954, 12.489], [4.798, 6.692, 14.074], [4.668, 4.414, 16.054], [9.61, 0.636, 14.007], [7.882, 5.614, 7.306], [3.874, 9.891, 6.331], [2.011, 6.292, 8.796], [6.835, 6.345, 10.195], [5.886, 3.841, 10.531], [5.508, 2.968, 6.163], [1.392, 8.626, 15.063], [10.183, 0.298, 5.696], [0.75, 9.684, 6.26], [4.953, 0.424, 5.628], [7.154, 4.757, 10.089], [9.308, 1.839, 7.645], [1.172, 6.486, 11.731], [10.484, 9.95, 10.208], [7.1, 8.898, 9.934], [0.666, 5.363, 5.188], [6.073, 1.426, 6.31], [3.725, 6.947, 6.493], [9.153, 5.271, 6.462], [5.13, 4.514, 8.301], [2.303, 4.629, 9.047], [9.796, 3.946, 11.239], [10.303, 4.247, 6.003], [4.221, 5.457, 6.036], [10.072, 3.416, 9.744], [1.152, 0.064, 9.252], [6.514, 10.332, 12.316], [4.602, 3.624, 9.547], [3.804, 10.355, 7.895], [8.307, 4.523, 11.181], [2.442, 7.147, 5.557], [4.506, 8.368, 6.256], [0.769, 9.697, 7.893], [0.193, 8.203, 5.794], [6.031, 9.362, 11.062], [2.458, 9.161, 12.647], [7.91, 7.113, 7.957], [4.909, 0.551, 8.845], [0.25, 7.775, 12.057], [7.689, 4.542, 8.528], [4.339, 2.059, 9.274], [3.37, 6.848, 8.089], [2.268, 6.509, 12.939], [7.129, 8.082, 13.604], [0.829, 2.782, 16.024], [1.318, 6.295, 24.227], [1.31, 2.292, 22.659], [1.318, 4.818, 22.843], [4.816, 1.041, 24.24], [3.135, 8.711, 21.0], [3.126, 10.153, 19.056], [3.068, 5.144, 24.66], [10.439, 10.035, 15.82], [4.938, 6.15, 18.407], [4.588, 0.408, 20.4], [6.566, 3.704, 23.133], [6.568, -0.108, 24.666], [1.315, 1.038, 24.239], [8.314, 10.071, 22.845], [8.454, 6.226, 19.007], [0.924, 3.919, 18.78], [4.792, 8.81, 19.066], [6.862, 1.267, 20.176], [5.165, 6.231, 16.374], [4.066, 2.737, 16.895], [8.317, 6.294, 24.23], [4.813, 7.541, 22.652], [1.316, 10.073, 22.838], [6.623, 4.94, 19.022], [3.065, 2.334, 24.614], [8.312, 2.294, 22.654], [8.41, 3.755, 18.802], [1.358, 7.759, 20.537], [6.569, 7.584, 24.607], [8.316, 1.042, 24.238], [4.817, 10.069, 22.851], [3.066, 3.702, 23.138], [8.898, 0.013, 17.186], [6.111, 0.146, 17.752], [2.735, 9.527, 17.208], [6.336, 6.358, 20.52], [6.566, 8.956, 23.135], [10.065, 8.958, 23.124], [9.813, 9.936, 19.04], [1.458, 4.448, 20.56], [3.196, 7.066, 15.923], [4.817, 6.288, 24.235], [3.06, 7.587, 24.605], [10.059, 2.338, 24.616], [8.312, 7.544, 22.645], [8.068, 7.5, 20.486], [6.72, 0.076, 14.944], [10.067, 5.149, 24.657], [4.816, 4.818, 22.844], [6.397, 8.042, 16.487], [10.067, 7.589, 24.595], [4.423, 7.147, 20.267], [4.813, 2.29, 22.654], [3.065, 8.955, 23.13], [10.798, 6.103, 19.944], [0.666, 1.228, 16.449], [6.978, 5.303, 16.936], [9.587, 1.135, 19.844], [4.814, 2.427, 20.313], [10.068, -0.106, 24.655], [6.567, 5.142, 24.658], [9.871, 8.574, 20.798], [6.55, 3.674, 20.873], [8.468, 2.597, 20.461], [3.062, -0.108, 24.658], [3.172, 3.428, 20.948], [8.316, 4.821, 22.842], [1.319, 7.543, 22.641], [6.563, 2.335, 24.609], [10.064, 3.706, 23.139], [6.588, 8.861, 21.071], [2.787, 6.078, 20.819], [2.481, 7.457, 18.794], [2.242, 3.335, 16.471], [1.252, 9.746, 19.633], [3.278, 4.456, 10.155], [10.085, 3.753, 16.59], [4.343, 1.442, 15.392], [9.772, 2.668, 12.216], [10.08, 3.709, 21.092], [8.305, 4.622, 14.457], [0.657, 2.767, 14.397], [3.456, 1.597, 18.582], [0.495, 6.313, 17.156], [4.574, 9.097, 14.078], [8.036, 9.79, 13.58], [7.374, 2.549, 16.152], [6.193, 10.089, 19.637], [7.896, 9.014, 19.011], [5.217, 0.982, 13.811], [6.03, 2.365, 13.405], [1.856, 7.825, 17.09], [10.686, 8.845, 17.425], [0.377, 5.079, 11.673], [7.21, 9.677, 16.599], [10.049, 5.13, 18.245], [8.771, 9.029, 15.177], [2.9, 7.937, 14.038], [8.173, 4.07, 16.054], [3.807, 0.887, 12.496], [5.299, 8.107, 11.773]]}, "run_times": ["melt and quench of 2 cells with the learned potential PET-MAD, 64 runs (173 atoms): 2,261 to 5,002 s each on 4 vCPUs (AMD EPYC, Intel Xeon).", "r²SCAN relaxation, 128 runs (173 atoms): 143 to 1,154 s each on 16 vCPUs (AMD EPYC, Intel Xeon).", "HSE06 single point, 4 runs (173 atoms): 465 to 1,065 s each on 16 vCPUs (AMD EPYC, Intel Xeon)."]}